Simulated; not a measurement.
{"formula": "Li2CaNiH8", "space_group": "P-3m1", "property": "band gap", "method": {"name": "HSE06, without phonons or spin–orbit coupling, but for the values that name the coupling", "program": "dft", "known_error": "In our tests on eight compounds of Cr, Fe, Co or Ni without moments, HSE06's gap was always wider than the measured one, by 0.5 to 2.3 eV, about as much as it lay above plain r²SCAN's."}, "notes": ["HSE06's band edges were sought on its k-mesh, at points where the ground state's bands lie at or near their edges, and where its own levels pointed to a narrower gap. So a place that symmetry doesn't fix is usually taken from those bands, and is only rough.", "Coordinates of k are in the reciprocal axes of the conventional cell."], "values": {"band_gap_eV": 0.74, "gap_type": "indirect", "valence_top_at": "Γ", "conduction_bottom_at": "M", "least_direct_gap_eV": 2.92, "least_direct_gap_at": "near k = (0.4, 0, 0.03)", "band_gap_with_spin_orbit_eV": 0.74}, "structure": {"cell": {"a": 4.299, "c": 6.319}, "sites": [["Li", "2d", "1/3", "2/3", 0.366], ["Ca", "1a", 0, 0, 0], ["Ni", "1b", 0, 0, 0.5], ["H", "2d", "1/3", "2/3", 0.0778], ["H", "6i", 0.1605, 0.8395, 0.6379]], "relaxed_in": "r²SCAN", "starting_structure": "a calculated one from the Alexandria database"}, "ground_state": {"method": "r²SCAN", "program": "dft", "energy_above_hull_meV_per_atom": 50, "band_gap_eV": 0.13, "magnetic_order": "none"}, "notes_on_the_results": {"notes": ["Spin–orbit coupling doesn't change the gap in r²SCAN on this structure, and so is taken not to change HSE06's."]}, "run_times": {"this_property": ["HSE06 single point with band energies (12 atoms, 240 k-points, bands at 2 k-points): 29 s on 16 vCPUs (Intel Xeon).", "HSE06 single point (12 atoms, 240 k-points): 9 s on 16 vCPUs (Intel Xeon).", "r²SCAN+SOC single point with band energies (12 atoms, 240 k-points, with a search for the band edges over many further k-points): 7 s on 16 vCPUs (Intel Xeon).", "Together these used 12 vCPU-minutes.", "Of these, the runs added for a study of the band edges with spin–orbit coupling (methods run: r²SCAN+SOC) used 1.9 vCPU-minutes.", "A calculation may also rest on runs that weren't added for it."]}}